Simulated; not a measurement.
{"material": "amorphous SiO₂/largely crystalline HfO₂ with an oxide layer of 75% Ti and 25% V", "family": "dipole layers between amorphous silica and largely crystalline hafnia", "design": {"dopant": "V", "codopant": "Ti", "share": 75}, "added_cations_1e14_per_cm2": {"Ti": 5.44, "V": 1.81}, "method": "Learned potentials made this structure. NEP89 quenched the two films, and PET-MAD relaxed them, and then, with every mass set to 25 u, melted the middle of the stack at 5000 K, held it at 3200 K for 4.5 ps, cooled it to 1400 K in 9 ps and then to 100 K, and relaxed it. r²SCAN at 500 eV (PAW, Γ point, dipole correction) then relaxed it for up to 12 steps, towards 0.12 eV/Å. Atoms tagged 0 stayed where the potentials put them, and those tagged 2 moved as one body. The undoped stacks' and crystalline oxides' values were calculated beforehand in the DFT code, with the same PAW files. A threshold shift is the vacuum step of a blank, which is the same stack with a layer of HfO₂, less this stack's.", "check_against_measurements": "This method missed its check: for six elements, differences between mean shifts were 0.32 V off, where 0.25 was allowed and predicting no change gives 0.44. That supports a large change's direction, and not its size. The other quantities are unchecked. Measured with Ti alone, in other stacks: about +0.25 V for 1 nm of its oxide (Maeng et al., Applied Physics Letters 96, 082905, 2010). No measured shift was compared for V.", "limits": "There is no silicon channel, gate metal or fixed charge, and the layer was put at the interface by hand. The potentials have no explicit long-range electrostatics. PET-MAD's energies favour large dipoles more than r²SCAN's do, so it probably exaggerates differences between layers. The slab's free faces can set its gap. The melt's height is fixed by an assumed volume for each oxide, which the added thickness mostly repeats.", "note": "This is one small glass. Its step scatters from glass to glass by 0.6 to 1.2 V, depending on the layer, so only the mean of many is a prediction. A state's shares are as the DFT code divides it among the atoms, and another division would give other shares.", "zero_of_the_shifts": "The blank only adds HfO₂ to HfO₂, which should shift nothing, yet its vacuum step lies 0.26 ± 0.05 V from that of the stack with no layer, for an unknown cause. So the zero of these shifts is unsure by about that much, and those from the blank were mostly more negative than the measured ones. This layer's mean shift is negative from the blank and positive from the stack with no layer, so the calculation doesn't show which way it moves a threshold.", "threshold_shift_of_all_cells_V": {"mean": -0.18, "standard_error": 0.066, "cells": 126, "mean_from_the_stack_with_no_layer": 0.095}, "r2SCAN": {"vacuum_step_hafnia_less_silica_eV": -1.87, "slab_gap_eV": 2.243, "highest_filled_state_shares": {"O": 0.94, "Si": 0.03, "Hf": 0.01, "Ti": 0.02, "V": 0.0}, "lowest_empty_state_shares": {"O": 0.23, "Si": 0.0, "Hf": 0.01, "Ti": 0.12, "V": 0.63}, "threshold_shift_V": 0.345, "largest_force_left_eV_per_angstrom": 1.178, "dopants": {"Ti": {"effective_coordination_number": 4.2, "oxygen_bond_angstrom": 1.872, "share_of_its_oxygens_on_Si": 0.46, "share_of_its_oxygens_on_Hf": 0.42}, "V": {"effective_coordination_number": 3.66, "oxygen_bond_angstrom": 1.71, "share_of_its_oxygens_on_Si": 0.0, "share_of_its_oxygens_on_Hf": 0.29}}, "Si_O_Si_bridges": 42, "oxygens_on_one_Si": 12, "O_O_bonds": 0}, "structure_from_the_learned_potentials": {"cell_angstrom": [10.5, 10.5, 29.0], "elements": "O Si Si O O O Si O O O O Si O Si Si O Si Si O O O Si Si O O O O O O O O O Si O O O Si Si O O O Si O O O O Si O Si O Si O O O O Si O O Si Si O O Si Si O O Si O Si O O O Hf O O Hf O O Hf O O O Hf Hf Hf O O Hf O O Hf O O Hf O O O Hf O O O O O O Hf Hf O O O O O O O O O O O Hf Hf O O O O O O Hf Hf O O Hf O O Hf Hf Hf O O O O Hf O Hf Hf Hf O O Ti Ti Ti O O O O O O V O O O V O Ti O Ti Ti O O O O", "tags": "1101111001111010111110111011011110010100000000110000011001111100100100001221221122211221221112221111111221112112122212211121221222112222211112211111111111111111111111111", "positions_angstrom": [[1.49, 2.402, 9.297], [2.375, 8.474, 9.117], [0.545, 3.571, 8.67], [1.077, 3.089, 11.768], [10.455, 4.442, 9.894], [6.294, 2.57, 11.41], [4.913, 1.756, 11.358], [4.433, 6.752, 5.083], [5.133, 9.379, 5.579], [9.238, 9.36, 10.274], [4.86, 5.473, 9.314], [10.201, 3.874, 11.417], [8.152, 0.238, 12.815], [8.955, 9.348, 6.719], [4.614, 9.62, 16.294], [5.259, 4.156, 5.139], [9.006, 7.796, 10.729], [4.493, 10.09, 13.33], [10.117, 7.299, 11.764], [5.19, 0.538, 10.366], [7.943, 1.31, 9.606], [8.358, 6.497, 7.973], [1.864, 9.668, 11.862], [1.882, 6.115, 18.089], [4.622, 1.113, 12.807], [4.256, 7.725, 7.52], [8.855, 6.757, 9.492], [9.91, 4.914, 12.581], [6.817, 6.023, 7.897], [3.872, 5.295, 15.573], [7.608, 7.911, 11.597], [4.205, 10.464, 14.928], [5.309, 10.005, 9.158], [9.848, 2.943, 7.696], [9.446, 10.3, 7.933], [0.828, 0.582, 15.245], [4.066, 5.213, 5.517], [2.037, 2.199, 10.826], [5.896, 3.523, 7.549], [5.955, 1.586, 5.624], [10.474, 4.151, 5.406], [6.244, 3.152, 6.003], [1.408, 8.662, 7.756], [2.59, 8.597, 5.516], [10.284, 9.016, 5.794], [8.441, 7.936, 7.293], [7.593, 2.677, 10.442], [6.884, 9.449, 9.23], [6.064, 0.06, 6.237], [7.864, 3.404, 5.817], [1.165, 8.214, 6.223], [2.559, 4.74, 5.069], [1.379, 4.453, 7.572], [3.296, 9.324, 12.578], [1.9, 0.694, 11.353], [1.242, 4.994, 6.021], [0.971, 6.608, 6.052], [2.626, 6.846, 9.176], [8.343, 1.192, 14.133], [8.363, 10.274, 9.254], [0.783, 9.445, 13.056], [7.234, 4.025, 9.588], [9.262, 3.897, 6.481], [3.867, 6.323, 8.31], [3.827, 9.281, 9.288], [5.434, 0.229, 7.737], [4.122, 8.143, 5.922], [1.613, 8.818, 10.502], [6.134, 4.733, 8.61], [9.126, 5.378, 7.123], [7.634, 10.082, 6.08], [3.843, 5.244, 7.116], [3.438, 7.445, 18.348], [5.425, 7.671, 22.114], [5.423, 10.394, 21.921], [1.886, 9.972, 19.849], [8.924, 7.671, 22.113], [7.176, 5.185, 23.875], [3.365, 2.169, 18.389], [6.225, 9.519, 16.098], [8.927, 10.394, 21.921], [0.174, 2.744, 23.925], [8.924, 3.892, 23.502], [8.819, 5.231, 19.805], [7.889, 9.988, 17.099], [3.673, 5.185, 23.876], [8.922, 2.42, 22.113], [7.435, 2.416, 18.894], [3.673, 7.993, 23.928], [7.174, 2.743, 23.931], [9.138, 10.043, 19.901], [0.172, 8.949, 20.308], [6.581, 5.16, 15.555], [8.926, 9.141, 23.504], [0.175, 7.993, 23.927], [0.175, 10.436, 23.878], [1.747, 2.597, 16.846], [0.254, 2.147, 18.3], [0.1, 1.005, 20.246], [9.79, 3.141, 16.571], [7.087, 3.822, 20.323], [3.49, 1.038, 20.227], [6.916, 4.269, 17.87], [0.173, 5.186, 23.876], [1.925, 3.891, 23.502], [8.593, 4.784, 16.462], [6.839, 1.755, 14.523], [3.708, 6.334, 20.204], [7.174, 10.434, 23.878], [0.441, 8.193, 15.919], [9.018, 0.868, 18.274], [8.926, 5.145, 21.918], [1.665, 8.529, 18.318], [1.925, 10.394, 21.921], [5.425, 5.145, 21.919], [5.425, 2.42, 22.115], [7.161, 6.395, 20.202], [5.425, 3.892, 23.502], [7.174, 6.556, 22.402], [1.783, 0.716, 18.336], [9.297, 3.406, 19.126], [3.872, 9.063, 19.542], [1.925, 2.42, 22.113], [7.315, 0.974, 20.365], [3.674, 2.744, 23.928], [3.674, 1.305, 22.404], [5.387, 0.044, 19.76], [7.175, 7.993, 23.929], [1.923, 5.145, 21.919], [1.925, 9.141, 23.503], [5.428, 1.918, 18.998], [3.89, 3.984, 19.221], [0.173, 6.555, 22.401], [5.425, 9.142, 23.504], [0.173, 1.305, 22.403], [1.924, 7.672, 22.111], [3.674, 10.435, 23.879], [0.173, 5.933, 20.268], [9.3, 5.744, 14.982], [2.03, 5.038, 19.785], [1.424, 6.337, 13.94], [7.173, 1.306, 22.404], [3.674, 6.556, 22.401], [5.602, 5.045, 19.74], [3.502, 4.965, 12.89], [3.892, 8.259, 16.584], [0.63, 2.429, 15.282], [5.65, 1.522, 15.891], [0.231, 7.61, 17.605], [9.006, 8.247, 13.996], [1.757, 3.574, 14.375], [4.445, 0.397, 17.323], [6.936, 9.56, 18.847], [8.906, 2.914, 11.33], [4.807, 3.033, 16.512], [5.26, 4.872, 16.505], [9.331, 8.786, 17.98], [8.79, 0.016, 15.28], [9.368, 6.008, 17.851], [2.621, 5.074, 14.188], [9.536, 2.252, 14.131], [10.141, 6.477, 13.449], [3.612, 2.607, 10.895], [7.617, 8.986, 13.022], [0.004, 9.538, 14.697], [5.81, 9.172, 13.325], [7.023, 1.438, 17.027], [1.582, 3.176, 19.366], [5.054, 6.043, 17.865]]}, "structure_after_r2SCAN": {"cell_angstrom": [10.5, 10.5, 29.0], "elements": "O Si Si O O O Si O O O O Si O Si Si O Si Si O O O Si Si O O O O O O O O O Si O O O Si Si O O O Si O O O O Si O Si O Si O O O O Si O O Si Si O O Si Si O O Si O Si O O O Hf O O Hf O O Hf O O O Hf Hf Hf O O Hf O O Hf O O Hf O O O Hf O O O O O O Hf Hf O O O O O O O O O O O Hf Hf O O O O O O Hf Hf O O Hf O O Hf Hf Hf O O O O Hf O Hf Hf Hf O O Ti Ti Ti O O O O O O V O O O V O Ti O Ti Ti O O O O", "tags": "1101111001111010111110111011011110010100000000110000011001111100100100001221221122211221221112221111111221112112122212211121221222112222211112211111111111111111111111111", "positions_angstrom": [[1.508, 2.433, 9.332], [2.359, 8.474, 9.105], [0.545, 3.571, 8.67], [1.047, 3.095, 11.81], [10.438, 4.435, 9.898], [6.272, 2.525, 11.466], [4.898, 1.687, 11.443], [4.433, 6.752, 5.083], [5.133, 9.379, 5.579], [9.208, 9.403, 10.291], [4.861, 5.478, 9.312], [10.186, 3.898, 11.431], [8.101, 0.362, 12.821], [8.955, 9.348, 6.719], [4.278, 10.092, 16.113], [5.259, 4.156, 5.139], [8.977, 7.84, 10.726], [4.4, 9.897, 13.239], [10.098, 7.377, 11.77], [5.168, 0.523, 10.385], [7.936, 1.332, 9.621], [8.358, 6.497, 7.973], [1.848, 9.644, 11.793], [1.813, 6.293, 18.202], [4.636, 0.979, 12.882], [4.256, 7.725, 7.52], [8.83, 6.78, 9.505], [9.928, 4.976, 12.58], [6.817, 6.023, 7.897], [3.849, 5.733, 15.55], [7.597, 7.958, 11.624], [3.628, 9.908, 14.655], [5.288, 10.012, 9.159], [9.848, 2.943, 7.696], [9.446, 10.3, 7.933], [0.704, 0.737, 15.29], [4.066, 5.213, 5.517], [2.015, 2.2, 10.873], [5.896, 3.523, 7.549], [5.955, 1.586, 5.624], [10.474, 4.151, 5.406], [6.244, 3.152, 6.003], [1.408, 8.662, 7.756], [2.59, 8.597, 5.516], [10.284, 9.016, 5.794], [8.441, 7.936, 7.293], [7.56, 2.679, 10.482], [6.874, 9.463, 9.23], [6.064, 0.06, 6.237], [7.864, 3.404, 5.817], [1.165, 8.214, 6.223], [2.559, 4.74, 5.069], [1.379, 4.453, 7.572], [3.356, 9.225, 12.23], [1.817, 0.69, 11.357], [1.242, 4.994, 6.021], [0.971, 6.608, 6.052], [2.63, 6.85, 9.182], [8.28, 1.341, 14.124], [8.345, 10.298, 9.246], [0.877, 9.469, 13.105], [7.191, 4.016, 9.624], [9.262, 3.897, 6.481], [3.867, 6.323, 8.31], [3.798, 9.3, 9.265], [5.434, 0.229, 7.737], [4.122, 8.143, 5.922], [1.511, 8.828, 10.434], [6.134, 4.733, 8.61], [9.126, 5.378, 7.123], [7.634, 10.082, 6.08], [3.843, 5.244, 7.116], [3.326, 7.677, 18.474], [5.257, 7.823, 22.223], [5.256, 10.546, 22.03], [1.728, 10.152, 19.962], [8.756, 7.822, 22.222], [7.008, 5.336, 23.984], [3.176, 2.342, 18.422], [5.923, 10.395, 15.975], [8.759, 10.546, 22.03], [0.006, 2.896, 24.034], [8.756, 4.043, 23.611], [8.664, 5.416, 19.875], [7.715, 10.336, 17.119], [3.506, 5.337, 23.985], [8.755, 2.572, 22.222], [7.253, 2.625, 19.005], [3.506, 8.145, 24.036], [7.006, 2.895, 24.04], [8.995, 10.223, 19.988], [-0.003, 9.1, 20.367], [6.609, 5.591, 15.686], [8.758, 9.292, 23.613], [0.007, 8.145, 24.036], [0.007, 10.587, 23.987], [1.579, 2.782, 16.957], [0.094, 2.351, 18.384], [-0.06, 1.156, 20.347], [9.673, 3.328, 16.642], [6.827, 3.939, 20.436], [3.366, 1.229, 20.32], [6.89, 4.598, 18.047], [0.006, 5.337, 23.985], [1.757, 4.043, 23.611], [8.522, 5.012, 16.534], [6.824, 2.04, 14.471], [3.562, 6.511, 20.319], [7.006, 10.585, 23.987], [0.353, 8.377, 16.013], [8.851, 1.053, 18.382], [8.758, 5.296, 22.027], [1.529, 8.724, 18.424], [1.757, 10.545, 22.03], [5.257, 5.297, 22.028], [5.257, 2.572, 22.224], [7.021, 6.567, 20.33], [5.257, 4.043, 23.611], [7.006, 6.708, 22.511], [1.631, 0.896, 18.448], [9.126, 3.57, 19.249], [3.699, 9.259, 19.742], [1.757, 2.571, 22.222], [7.126, 1.115, 20.453], [3.507, 2.896, 24.037], [3.506, 1.456, 22.513], [5.236, 0.179, 19.924], [7.007, 8.144, 24.038], [1.756, 5.296, 22.028], [1.757, 9.292, 23.612], [5.255, 1.853, 18.819], [3.787, 4.117, 19.31], [0.006, 6.707, 22.51], [5.258, 9.293, 23.613], [0.005, 1.457, 22.512], [1.756, 7.823, 22.22], [3.506, 10.586, 23.988], [0.016, 6.092, 20.371], [9.297, 5.878, 15.028], [1.891, 5.226, 19.871], [1.395, 6.494, 13.94], [7.006, 1.457, 22.513], [3.506, 6.708, 22.51], [5.43, 5.263, 19.822], [3.437, 5.036, 12.93], [4.006, 8.775, 16.995], [0.524, 2.609, 15.347], [5.734, 1.95, 15.927], [0.055, 7.87, 17.697], [9.02, 8.396, 14.0], [1.72, 3.768, 14.531], [3.937, 1.121, 16.654], [6.634, 9.79, 18.735], [8.869, 2.96, 11.368], [4.909, 3.542, 16.489], [5.206, 5.273, 16.517], [9.133, 9.047, 17.989], [8.654, 0.159, 15.289], [9.291, 6.23, 17.942], [2.592, 5.252, 14.237], [9.496, 2.388, 14.168], [10.11, 6.553, 13.443], [3.596, 2.562, 11.02], [7.607, 9.083, 13.018], [-0.008, 9.662, 14.693], [5.806, 9.112, 13.387], [7.13, 1.91, 17.009], [1.419, 3.372, 19.453], [4.905, 6.289, 17.988]]}, "run_times": ["melt and quench of 2 cells with the learned potential PET-MAD, 64 runs (169 atoms): 1,965 to 6,290 s each on 4 vCPUs (AMD EPYC, Intel Xeon).", "r²SCAN relaxation, 128 runs (169 atoms): 113 to 1,026 s each on 16 vCPUs (AMD EPYC, Intel Xeon).", "HSE06 single point, 4 runs (169 atoms): 698 to 1,092 s each on 16 vCPUs (AMD EPYC, Intel Xeon)."]}